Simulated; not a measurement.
{"formula": "ThNI", "space_group": "P4/nmm", "property": "one free layer's structure and bands, and the energy to peel it off the crystal", "method": {"name": "r²SCAN+rVV10, with HSE06 for the gap that is marked so", "program": "dft", "known_error": "In our tests its exfoliation energies lay within the wide scatter of measurements for three crystals and 35% under the one measurement for a fourth, the gaps of 11 monolayers were on average a fifth narrower than tunnelling spectra give on a substrate (which itself narrows them), and the ionisation energies of three dichalcogenides were within 0.15 eV of the usual values on a substrate, so that with the narrow gaps their affinities came out 0.4 to 0.6 eV too large, while wide-gap BN's ionisation energy was 1.5 eV too small. Those tests were all without HSE06."}, "notes": ["The layer's other figures leave out spin–orbit coupling.", "The shortest contact between the crystal's layers is I–I.", "The layer was relaxed with about 14 Å of vacuum between its images, keeping its symmetry, and wasn't tested for distortions or unstable vibrations. Its cell is converged to about 0.3% by its stress, with any steps made between relaxations in fixed cells.", "The space group and the ground state are the bulk crystal's, as are the sizes of the errors in the later notes, though their warnings about the method hold for the layer too.", "The remaining notes are on the crystal's structure and ground state.", "The gap in r²SCAN+rVV10 is typically 20 to 30% too narrow, by our tests.", "With spin–orbit coupling a gap in r²SCAN+rVV10 is usually too narrow, so it needn't be nearer the real one than the gap without."], "caution": "Some of these results are doubtful; see the notes after them.", "values": {"exfoliation_energy_meV_per_Å2": 17.5, "exfoliation_energy_meV_per_atom": 49, "layer_band_gap_eV": 3.1, "layer_gap_is_direct": null, "layer_least_direct_gap_eV": 3.19, "layer_least_direct_gap_at": "Γ", "layer_band_gap_hse06_eV": 3.84, "layer_band_gap_with_spin_orbit_eV": 2.98, "layer_ionisation_energy_eV": 6.18, "layer_electron_affinity_eV": 3.08, "layer_magnetic_order": "none", "layer_thickness_between_outermost_nuclei_Å": 6.27, "layer_strain_when_freed_percent": -0.2, "layer_spacing_in_the_crystal_Å": 9.27, "shortest_contact_between_layers_Å": 4.21}, "structure": {"free_layer": {"layer_group_in_its_standard_setting": "p4/nmm", "cell": {"a": 4.1, "b": 4.1, "gamma": 90.0}, "columns": ["element", "x", "y", "height_Å"], "atoms": [["Th", 0.5, 0.5, -1.14], ["Th", 0.0, 0.0, 1.14], ["N", 0.0, 0.5, 0.0], ["N", 0.5, 0.0, 0.0], ["I", 0.0, 0.0, -3.134], ["I", 0.5, 0.5, 3.134]], "relaxed_in": "r²SCAN+rVV10"}, "bulk_crystal": {"origin_choice": 2, "cell": {"a": 4.108, "c": 9.268}, "sites": [["Th", "2c", 0.25, 0.25, 0.1227], ["N", "2a", 0.75, 0.25, 0], ["I", "2c", 0.25, 0.25, 0.6643]], "relaxed_in": "r²SCAN+rVV10", "starting_structure": "a calculated one from the Materials Project"}}, "ground_state": {"method": "r²SCAN+rVV10", "program": "dft", "energy_above_hull_meV_per_atom": 0, "magnetic_order": "none"}, "notes_on_the_results": {"notes": ["The layer's gap comes out indirect, with its valence top at a point 0.6 of the way from Γ to M and its conduction bottom at Γ, but by under 0.1 eV, too little for the method to settle.", "In HSE06, by the DFT code, at the same positions and without spin–orbit coupling, the layer's gap is 3.84 eV, direct or nearly so. The crystal's gap in HSE06 is 3.72 eV.", "In the DFT code's r²SCAN+rVV10, the layer's gap is 2.98 eV with spin–orbit coupling and 3.10 eV without."]}, "run_times": {"this_property": ["r²SCAN+rVV10 single point, 5 runs (6 atoms): from 8 s (108 k-points) to 11 s (36 k-points, cell with vacuum) on 4 vCPUs (AMD EPYC), summing to 46 s.", "r²SCAN+rVV10 relaxation in a fixed cell, 3 runs (6 atoms, 36 k-points, cell with vacuum): from 10 s (4 steps) to 17 s (5 steps) on 4 vCPUs (AMD EPYC), summing to 38 s.", "r²SCAN+rVV10 single point with band energies, 4 runs (6 atoms, cell with vacuum): from 9 s (32 k-points, bands at 14 k-points) to 16 s (32 k-points, bands at 43 k-points) on 4 vCPUs (AMD EPYC), summing to 50 s.", "HSE06 single point with band energies, 2 runs (6 atoms, bands at 2 k-points): 11 s (36 k-points) and 16 s (25 k-points, cell with vacuum) on 16 vCPUs (AMD EPYC).", "r²SCAN+rVV10+SOC single point with band energies, 2 runs (6 atoms, 25 k-points, cell with vacuum): 10 s (bands at 12 k-points) and 10 s (with a search for the band edges over many further k-points) on 16 vCPUs (AMD EPYC).", "Together these used 21 vCPU-minutes."]}}